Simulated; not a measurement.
{"material": "amorphous Si₀.₅Ti₀.₅O₁.₇₁N₀.₁₉ on 4H-SiC", "family": "amorphous insulators on GaN and silicon carbide", "design": {"channel": "4H-SiC", "host": "Ti", "guest": "Si", "share": 0.5, "nitrogen": 0.1}, "what": "one periodic stack of amorphous Si₀.₅Ti₀.₅O₁.₇₁N₀.₁₉ and 4H-SiC(0001), with two interfaces", "formula": "Ti18C120H24N8O72Si138", "method": "Quenched from the melt with the learned potential PET-MAD, and partly relaxed in r²SCAN with the channel's inner planes held. The barriers use this stack's line-up, HSE06 edges for the channel, and dielectric-dependent PBE0 edges for the vibrating glass. The channel is two mirrored halves, whose backs are capped with hydrogen and face each other across a gap.", "check_against_measurements": {"summary": "Barriers for holes were compared with 18 photoemission values from three groups, mostly of simple oxides on GaN. A change of insulator within one group's values was 0.63 eV off, against 1.03 eV for predicting no change, but among the metal oxides alone it was hardly better than predicting no change. Barriers for electrons failed the same check (1.6 eV off, no better than no change), and oxynitrides, the interface's own dipole and the other properties are unchecked.", "properties": {"barrier for holes": {"bar": "missed, with an error in a change of 0.63 eV, where 0.5 was allowed and predicting no change gives 1.03", "least_change_taken_as_resolved": "0.65 eV"}}, "failed": {"barrier for electrons": "an error in a change of 1.63 eV, against a bar of 0.50 and 1.60 for predicting no change"}}, "known_limit": "Against 12 measured cases on GaN and SiC, ten of this method's conduction edges were within about 0.8 eV, as often high as low. MgO's was about 3 eV too low, and that of an oxide of Al and Ti 1.5 eV too high. So a change in the barrier for electrons between insulators was no better than predicting none.", "caveats": ["By our own rule, a cell is partly crystallised if its cations' strongest Bragg peak is over half a perfect crystal's. Glassy ones have 0.15 to 0.4 of it, and some lie between.", "The hybrid's gaps of these glasses can miss those of real films by about 2 eV either way. Silica's is 9.9 eV against a measured 8.9 (Afanas'ev and Stesmans, 2000), and MgO's barriers on GaN are 2.3 eV for holes and 0.1 for electrons, against a measured 1.2 and 2.8 (Supardan and colleagues, 2019)."], "against_photoemission": "This very pair wasn't compared. In the check's SiO₂ on 4H-SiC, the insulator's conduction edge over the channel's valence edge is 0.13 eV above one group's measured value, and the barrier for holes is 0.88 eV above one group's measured value. Nitrogen moves the valence edge, and this design may miss by another amount.", "quench_ps": 13.8, "partly_crystallised": false, "strongest_bragg_peak_of_the_cations": 0.251, "barriers_ev": {"electrons": 1.151, "holes": 1.295}, "r2scan_gap_at_one_k_point_ev": 1.181, "largest_force_left_ev_angstrom": 0.061, "structure_from_learned_potential": {"lattice_angstrom": [[9.228, 5.328, 0.0], [-9.228, 5.328, 0.0], [0.0, 0.0, 45.067]], "sites_fractional": [["Si", 0.9969, 0.4999, 0.6092], ["Si", 0.1692, 0.838, 0.6094], ["Si", 0.0027, 0.0098, 0.6099], ["Si", 0.1714, 0.3351, 0.6081], ["Si", 0.3382, 0.6716, 0.6095], ["Si", 0.3365, 0.1662, 0.6075], ["Si", 0.506, 0.5043, 0.6103], ["Si", 0.6669, 0.8411, 0.6065], ["Si", 0.4989, 0.0003, 0.6062], ["Si", 0.6661, 0.336, 0.607], ["Si", 0.8286, 0.6731, 0.6106], ["Si", 0.8319, 0.1711, 0.6075], ["C", 0.1665, 0.6679, 0.5966], ["C", 0.3327, 0.0001, 0.5928], ["C", 0.17, 0.1684, 0.5941], ["C", 0.3377, 0.5036, 0.5959], ["C", 0.499, 0.8355, 0.5928], ["C", 0.5001, 0.3364, 0.5947], ["C", 0.6661, 0.6712, 0.5944], ["C", 0.8366, 0.0062, 0.5943], ["C", 0.6652, 0.1685, 0.5932], ["C", 0.8332, 0.5065, 0.5949], ["C", 0.9997, 0.8377, 0.5972], ["C", 0.0026, 0.3363, 0.5945], ["Si", 0.1665, 0.6668, 0.5532], ["Si", 0.3329, 0.9997, 0.5517], ["Si", 0.167, 0.1665, 0.5523], ["Si", 0.3346, 0.5009, 0.553], ["Si", 0.4994, 0.8333, 0.5516], ["Si", 0.4998, 0.3341, 0.5524], ["Si", 0.6663, 0.6669, 0.5525], ["Si", 0.8344, 0.0014, 0.5523], ["Si", 0.6663, 0.1668, 0.5517], ["Si", 0.8335, 0.5018, 0.5527], ["Si", 0.9997, 0.834, 0.5534], ["Si", 0.0006, 0.3339, 0.5524], ["C", 0.1667, 0.5, 0.5384], ["C", 0.3333, 0.8333, 0.5384], ["C", 0.1667, 1.0, 0.5384], ["C", 0.3333, 0.3333, 0.5384], ["C", 0.5, 0.6667, 0.5384], ["C", 0.5, 0.1667, 0.5384], ["C", 0.6667, 0.5, 0.5384], ["C", 0.8333, 0.8333, 0.5384], ["C", 0.6667, 1.0, 0.5384], ["C", 0.8333, 0.3333, 0.5384], ["C", 0.0, 0.6667, 0.5384], ["C", 0.0, 0.1667, 0.5384], ["Si", 0.1667, 0.5, 0.4963], ["Si", 0.3333, 0.8333, 0.4963], ["Si", 0.1667, 1.0, 0.4963], ["Si", 0.3333, 0.3333, 0.4963], ["Si", 0.5, 0.6667, 0.4963], ["Si", 0.5, 0.1667, 0.4963], ["Si", 0.6667, 0.5, 0.4963], ["Si", 0.8333, 0.8333, 0.4963], ["Si", 0.6667, 1.0, 0.4963], ["Si", 0.8333, 0.3333, 0.4963], ["Si", 0.0, 0.6667, 0.4963], ["Si", 0.0, 0.1667, 0.4963], ["C", 0.1667, 0.6667, 0.4823], ["C", 0.3333, 0.0, 0.4823], ["C", 0.1667, 0.1667, 0.4823], ["C", 0.3333, 0.5, 0.4823], ["C", 0.5, 0.8333, 0.4823], ["C", 0.5, 0.3333, 0.4823], ["C", 0.6667, 0.6667, 0.4823], ["C", 0.8333, 0.0, 0.4823], ["C", 0.6667, 0.1667, 0.4823], ["C", 0.8333, 0.5, 0.4823], ["C", 0.0, 0.8333, 0.4823], ["C", 0.0, 0.3333, 0.4823], ["Si", 0.1667, 0.6667, 0.4405], ["Si", 0.3333, 0.0, 0.4405], ["Si", 0.1667, 0.1667, 0.4405], ["Si", 0.3333, 0.5, 0.4405], ["Si", 0.5, 0.8333, 0.4405], ["Si", 0.5, 0.3333, 0.4405], ["Si", 0.6667, 0.6667, 0.4405], ["Si", 0.8333, 0.0, 0.4405], ["Si", 0.6667, 0.1667, 0.4405], ["Si", 0.8333, 0.5, 0.4405], ["Si", 0.0, 0.8333, 0.4405], ["Si", 0.0, 0.3333, 0.4405], ["C", 1.0, 0.5, 0.4266], ["C", 0.1667, 0.8333, 0.4266], ["C", 0.0, 0.0, 0.4266], ["C", 0.1667, 0.3333, 0.4266], ["C", 0.3333, 0.6667, 0.4266], ["C", 0.3333, 0.1667, 0.4266], ["C", 0.5, 0.5, 0.4266], ["C", 0.6667, 0.8333, 0.4266], ["C", 0.5, 1.0, 0.4266], ["C", 0.6667, 0.3333, 0.4266], ["C", 0.8333, 0.6667, 0.4266], ["C", 0.8333, 0.1667, 0.4266], ["Si", 1.0, 0.5, 0.3846], ["Si", 0.1667, 0.8333, 0.3846], ["Si", 0.0, 0.0, 0.3846], ["Si", 0.1667, 0.3333, 0.3846], ["Si", 0.3333, 0.6667, 0.3846], ["Si", 0.3333, 0.1667, 0.3846], ["Si", 0.5, 0.5, 0.3846], ["Si", 0.6667, 0.8333, 0.3846], ["Si", 0.5, 1.0, 0.3846], ["Si", 0.6667, 0.3333, 0.3846], ["Si", 0.8333, 0.6667, 0.3846], ["Si", 0.8333, 0.1667, 0.3846], ["C", 0.1667, 0.6667, 0.3706], ["C", 0.3333, 0.0, 0.3706], ["C", 0.1667, 0.1667, 0.3706], ["C", 0.3333, 0.5, 0.3706], ["C", 0.5, 0.8333, 0.3706], ["C", 0.5, 0.3333, 0.3706], ["C", 0.6667, 0.6667, 0.3706], ["C", 0.8333, 0.0, 0.3706], ["C", 0.6667, 0.1667, 0.3706], ["C", 0.8333, 0.5, 0.3706], ["C", 0.0, 0.8333, 0.3706], ["C", 0.0, 0.3333, 0.3706], ["H", 0.1667, 0.6667, 0.3469], ["H", 0.3333, 0.0, 0.3469], ["H", 0.1667, 0.1667, 0.3469], ["H", 0.3333, 0.5, 0.3469], ["H", 0.5, 0.8333, 0.3469], ["H", 0.5, 0.3333, 0.3469], ["H", 0.6667, 0.6667, 0.3469], ["H", 0.8333, 0.0, 0.3469], ["H", 0.6667, 0.1667, 0.3469], ["H", 0.8333, 0.5, 0.3469], ["H", 0.0, 0.8333, 0.3469], ["H", 0.0, 0.3333, 0.3469], ["Si", 0.0012, 0.5048, 0.9988], ["Si", 0.1654, 0.8359, 0.0002], ["Si", 0.0006, 0.0038, 0.0004], ["Si", 0.1673, 0.3373, 0.0061], ["Si", 0.3305, 0.6756, 0.9983], ["Si", 0.3373, 0.1726, 0.9995], ["Si", 0.5066, 0.5091, 0.9991], ["Si", 0.6694, 0.8357, 0.9994], ["Si", 0.502, 0.0054, 0.0009], ["Si", 0.666, 0.3387, 0.0022], ["Si", 0.8366, 0.6762, 0.0013], ["Si", 0.8248, 0.1704, 0.9978], ["C", 0.1641, 0.6688, 0.0141], ["C", 0.3329, 0.0033, 0.0134], ["C", 0.1688, 0.1709, 0.0136], ["C", 0.3348, 0.5066, 0.012], ["C", 0.5005, 0.8361, 0.0131], ["C", 0.4991, 0.3396, 0.0142], ["C", 0.6686, 0.6709, 0.015], ["C", 0.8341, 0.0073, 0.0125], ["C", 0.6665, 0.1711, 0.0155], ["C", 0.8363, 0.506, 0.0134], ["C", 0.0026, 0.8399, 0.0152], ["C", 0.9977, 0.3351, 0.0124], ["Si", 0.166, 0.6672, 0.0558], ["Si", 0.3333, 0.0006, 0.0557], ["Si", 0.1671, 0.1669, 0.0564], ["Si", 0.3342, 0.5018, 0.0559], ["Si", 0.5, 0.8338, 0.0554], ["Si", 0.4999, 0.3344, 0.056], ["Si", 0.6672, 0.6673, 0.0562], ["Si", 0.8328, 0.0011, 0.0552], ["Si", 0.6667, 0.1667, 0.0565], ["Si", 0.8344, 0.5015, 0.0558], ["Si", 0.0002, 0.8342, 0.0564], ["Si", 0.9988, 0.3332, 0.056], ["C", 0.1667, 0.5, 0.0697], ["C", 0.3333, 0.8333, 0.0697], ["C", 0.1667, 1.0, 0.0697], ["C", 0.3333, 0.3333, 0.0697], ["C", 0.5, 0.6667, 0.0697], ["C", 0.5, 0.1667, 0.0697], ["C", 0.6667, 0.5, 0.0697], ["C", 0.8333, 0.8333, 0.0697], ["C", 0.6667, 1.0, 0.0697], ["C", 0.8333, 0.3333, 0.0697], ["C", 0.0, 0.6667, 0.0697], ["C", 0.0, 0.1667, 0.0697], ["Si", 0.1667, 0.5, 0.1117], ["Si", 0.3333, 0.8333, 0.1117], ["Si", 0.1667, 1.0, 0.1117], ["Si", 0.3333, 0.3333, 0.1117], ["Si", 0.5, 0.6667, 0.1117], ["Si", 0.5, 0.1667, 0.1117], ["Si", 0.6667, 0.5, 0.1117], ["Si", 0.8333, 0.8333, 0.1117], ["Si", 0.6667, 1.0, 0.1117], ["Si", 0.8333, 0.3333, 0.1117], ["Si", 0.0, 0.6667, 0.1117], ["Si", 0.0, 0.1667, 0.1117], ["C", 0.1667, 0.6667, 0.1257], ["C", 0.3333, 0.0, 0.1257], ["C", 0.1667, 0.1667, 0.1257], ["C", 0.3333, 0.5, 0.1257], ["C", 0.5, 0.8333, 0.1257], ["C", 0.5, 0.3333, 0.1257], ["C", 0.6667, 0.6667, 0.1257], ["C", 0.8333, 0.0, 0.1257], ["C", 0.6667, 0.1667, 0.1257], ["C", 0.8333, 0.5, 0.1257], ["C", 0.0, 0.8333, 0.1257], ["C", 0.0, 0.3333, 0.1257], ["Si", 0.1667, 0.6667, 0.1676], ["Si", 0.3333, 0.0, 0.1676], ["Si", 0.1667, 0.1667, 0.1676], ["Si", 0.3333, 0.5, 0.1676], ["Si", 0.5, 0.8333, 0.1676], ["Si", 0.5, 0.3333, 0.1676], ["Si", 0.6667, 0.6667, 0.1676], ["Si", 0.8333, 0.0, 0.1676], ["Si", 0.6667, 0.1667, 0.1676], ["Si", 0.8333, 0.5, 0.1676], ["Si", 0.0, 0.8333, 0.1676], ["Si", 0.0, 0.3333, 0.1676], ["C", 1.0, 0.5, 0.1815], ["C", 0.1667, 0.8333, 0.1815], ["C", 0.0, 0.0, 0.1815], ["C", 0.1667, 0.3333, 0.1815], ["C", 0.3333, 0.6667, 0.1815], ["C", 0.3333, 0.1667, 0.1815], ["C", 0.5, 0.5, 0.1815], ["C", 0.6667, 0.8333, 0.1815], ["C", 0.5, 1.0, 0.1815], ["C", 0.6667, 0.3333, 0.1815], ["C", 0.8333, 0.6667, 0.1815], ["C", 0.8333, 0.1667, 0.1815], ["Si", 1.0, 0.5, 0.2235], ["Si", 0.1667, 0.8333, 0.2235], ["Si", 0.0, 0.0, 0.2235], ["Si", 0.1667, 0.3333, 0.2235], ["Si", 0.3333, 0.6667, 0.2235], ["Si", 0.3333, 0.1667, 0.2235], ["Si", 0.5, 0.5, 0.2235], ["Si", 0.6667, 0.8333, 0.2235], ["Si", 0.5, 1.0, 0.2235], ["Si", 0.6667, 0.3333, 0.2235], ["Si", 0.8333, 0.6667, 0.2235], ["Si", 0.8333, 0.1667, 0.2235], ["C", 0.1667, 0.6667, 0.2375], ["C", 0.3333, 0.0, 0.2375], ["C", 0.1667, 0.1667, 0.2375], ["C", 0.3333, 0.5, 0.2375], ["C", 0.5, 0.8333, 0.2375], ["C", 0.5, 0.3333, 0.2375], ["C", 0.6667, 0.6667, 0.2375], ["C", 0.8333, 0.0, 0.2375], ["C", 0.6667, 0.1667, 0.2375], ["C", 0.8333, 0.5, 0.2375], ["C", 0.0, 0.8333, 0.2375], ["C", 0.0, 0.3333, 0.2375], ["H", 0.1667, 0.6667, 0.2612], ["H", 0.3333, 0.0, 0.2612], ["H", 0.1667, 0.1667, 0.2612], ["H", 0.3333, 0.5, 0.2612], ["H", 0.5, 0.8333, 0.2612], ["H", 0.5, 0.3333, 0.2612], ["H", 0.6667, 0.6667, 0.2612], ["H", 0.8333, 0.0, 0.2612], ["H", 0.6667, 0.1667, 0.2612], ["H", 0.8333, 0.5, 0.2612], ["H", 0.0, 0.8333, 0.2612], ["H", 0.0, 0.3333, 0.2612], ["Ti", 0.698, 0.2454, 0.7736], ["O", 0.1706, 0.8972, 0.8468], ["O", 0.3381, 0.1798, 0.9635], ["O", 0.6615, 0.8612, 0.6419], ["Si", 0.5524, 0.0464, 0.8471], ["Ti", 0.6622, 0.3801, 0.7161], ["N", 0.2423, 0.5653, 0.9084], ["O", 0.0059, 0.6941, 0.9153], ["Ti", 0.141, 0.017, 0.815], ["O", 0.3476, 0.1471, 0.6437], ["O", 0.0619, 0.1359, 0.7938], ["O", 0.3815, 0.7561, 0.7073], ["O", 0.5879, 0.7001, 0.6865], ["O", 0.1131, 0.4838, 0.7275], ["Si", 0.1359, 0.2648, 0.8476], ["O", 0.7867, 0.5799, 0.8078], ["O", 0.3305, 0.4321, 0.7002], ["O", 0.4753, 0.2942, 0.7063], ["O", 0.0101, 0.0401, 0.6461], ["Si", 0.6345, 0.1839, 0.949], ["O", 0.0047, 0.4915, 0.9619], ["O", 0.0192, 0.0008, 0.9646], ["N", 0.7269, 0.5722, 0.7025], ["N", 0.2793, 0.3834, 0.8273], ["Ti", 0.877, 0.2966, 0.8673], ["O", 0.6155, 0.2801, 0.806], ["O", 0.9809, 0.7352, 0.7356], ["Si", 0.0553, 0.4837, 0.7622], ["O", 0.1951, 0.8638, 0.6457], ["Si", 0.7765, 0.5247, 0.8421], ["Ti", 0.2957, 0.9555, 0.8749], ["O", 0.1068, 0.314, 0.8807], ["O", 0.1954, 0.1576, 0.6906], ["O", 0.7941, 0.9533, 0.8105], ["O", 0.355, 0.5338, 0.7568], ["O", 0.5464, 0.0062, 0.8125], ["Si", 0.8213, 0.7141, 0.7283], ["O", 0.2437, 0.0439, 0.9071], ["O", 0.3018, 0.8287, 0.9084], ["O", 0.3294, 0.3468, 0.9138], ["O", 0.4806, 0.9906, 0.6432], ["O", 0.6562, 0.3294, 0.9665], ["Ti", 0.413, 0.7159, 0.887], ["Si", 0.8173, 0.3302, 0.6578], ["Si", 0.11, 0.7891, 0.7605], ["O", 0.5847, 0.8893, 0.7519], ["O", 0.5488, 0.1916, 0.9199], ["Si", 0.8569, 0.6748, 0.8989], ["O", 0.3099, 0.6846, 0.9633], ["O", 0.8061, 0.6824, 0.6471], ["O", 0.1005, 0.6416, 0.774], ["O", 0.9669, 0.4737, 0.6454], ["O", 0.2739, 0.2572, 0.7468], ["O", 0.8383, 0.866, 0.7174], ["Si", 0.3183, 0.2812, 0.7119], ["O", 0.7023, 0.5649, 0.9141], ["Ti", 0.6016, 0.8809, 0.795], ["Ti", 0.9306, 0.2997, 0.715], ["Ti", 0.4387, 0.9487, 0.7251], ["O", 0.8939, 0.3546, 0.9094], ["Ti", 0.4779, 0.2976, 0.8245], ["O", 0.8115, 0.1829, 0.7901], ["O", 0.8543, 0.1314, 0.7355], ["O", 0.8206, 0.1898, 0.6434], ["O", 0.6188, 0.9769, 0.6958], ["O", 0.519, 0.0306, 0.9652], ["O", 0.0816, 0.8735, 0.7866], ["O", 0.0922, 0.3204, 0.94], ["O", 0.3621, 0.6889, 0.6455], ["Ti", 0.1904, 0.6824, 0.9311], ["Si", 0.4316, 0.5541, 0.8253], ["O", 0.0054, 0.2371, 0.6869], ["Ti", 0.6466, 0.678, 0.9366], ["Si", 0.2043, 0.3901, 0.9107], ["Ti", 0.2627, 0.3524, 0.7805], ["O", 0.6815, 0.8273, 0.9641], ["O", 0.3699, 0.0044, 0.6932], ["Si", 0.6639, 0.6154, 0.6699], ["O", 0.849, 0.7019, 0.9652], ["N", 0.8047, 0.1967, 0.9597], ["Si", 0.9093, 0.1227, 0.8051], ["O", 0.8549, 0.6675, 0.8636], ["O", 0.5484, 0.735, 0.913], ["O", 0.8721, 0.8276, 0.9134], ["N", 0.7116, 0.1418, 0.8643], ["O", 0.5225, 0.5316, 0.9634], ["N", 0.793, 0.3263, 0.6948], ["N", 0.4803, 0.7098, 0.8081], ["Ti", 0.0025, 0.8478, 0.9428], ["O", 0.1502, 0.8228, 0.9639], ["O", 0.6781, 0.3345, 0.6434], ["Ti", 0.3193, 0.5688, 0.721], ["Ti", 0.3787, 0.2067, 0.9238], ["O", 0.5332, 0.507, 0.6466], ["Si", 0.6665, 0.5397, 0.7814], ["Ti", 0.7276, 0.9518, 0.724], ["O", 0.5753, 0.1371, 0.7442], ["Ti", 0.5193, 0.8122, 0.6697], ["O", 0.9735, 0.2314, 0.8353], ["O", 0.6069, 0.4284, 0.8523], ["O", 0.7256, 0.6785, 0.7593], ["O", 0.8838, 0.3868, 0.7534], ["O", 0.2761, 0.882, 0.7475], ["O", 0.1281, 0.1116, 0.8502], ["Si", 0.0974, 0.1857, 0.6668], ["O", 0.1818, 0.3223, 0.644], ["O", 0.3137, 0.1509, 0.8037], ["N", 0.5007, 0.4677, 0.7994], ["O", 0.4448, 0.6065, 0.8607], ["Si", 0.3443, 0.0041, 0.6582], ["O", 0.1106, 0.3961, 0.782], ["O", 0.6644, 0.417, 0.7577], ["Si", 0.9468, 0.3375, 0.9412], ["O", 0.4433, 0.8896, 0.8643], ["O", 0.4467, 0.1198, 0.8546], ["O", 0.8676, 0.4426, 0.8477]]}, "structure_after_r2scan": {"lattice_angstrom": [[9.228, 5.328, 0.0], [-9.228, 5.328, 0.0], [0.0, 0.0, 45.067]], "sites_fractional": [["Si", 0.996, 0.4963, 0.6091], ["Si", 0.1672, 0.8343, 0.6084], ["Si", 0.0019, 0.0059, 0.6091], ["Si", 0.1711, 0.3316, 0.6081], ["Si", 0.3359, 0.6679, 0.609], ["Si", 0.3355, 0.1624, 0.6077], ["Si", 0.5059, 0.5027, 0.6106], ["Si", 0.6653, 0.8374, 0.6063], ["Si", 0.4976, 0.9971, 0.6062], ["Si", 0.666, 0.3332, 0.6073], ["Si", 0.8289, 0.6696, 0.6102], ["Si", 0.8311, 0.1679, 0.6072], ["C", 0.1648, 0.6646, 0.5961], ["C", 0.3322, 0.9975, 0.5925], ["C", 0.1698, 0.1657, 0.5939], ["C", 0.3369, 0.5008, 0.5959], ["C", 0.4979, 0.8327, 0.5927], ["C", 0.4996, 0.3341, 0.5953], ["C", 0.6661, 0.6687, 0.5944], ["C", 0.8351, 0.0029, 0.5942], ["C", 0.664, 0.1657, 0.5932], ["C", 0.8328, 0.5035, 0.5948], ["C", 0.9986, 0.8346, 0.5965], ["C", 0.0027, 0.3335, 0.5945], ["Si", 0.1661, 0.6659, 0.553], ["Si", 0.3329, 0.9994, 0.5516], ["Si", 0.1672, 0.1661, 0.5523], ["Si", 0.3345, 0.5003, 0.553], ["Si", 0.4991, 0.8329, 0.5516], ["Si", 0.4997, 0.3337, 0.5527], ["Si", 0.6663, 0.6664, 0.5525], ["Si", 0.834, 0.0008, 0.5523], ["Si", 0.6658, 0.1662, 0.5518], ["Si", 0.8334, 0.5013, 0.5527], ["Si", 0.9994, 0.8334, 0.5532], ["Si", 0.0008, 0.3335, 0.5525], ["C", 0.1667, 0.5, 0.5384], ["C", 0.3333, 0.8333, 0.5384], ["C", 0.1667, 1.0, 0.5384], ["C", 0.3333, 0.3333, 0.5384], ["C", 0.5, 0.6667, 0.5384], ["C", 0.5, 0.1667, 0.5384], ["C", 0.6667, 0.5, 0.5384], ["C", 0.8333, 0.8333, 0.5384], ["C", 0.6667, 1.0, 0.5384], ["C", 0.8333, 0.3333, 0.5384], ["C", 0.0, 0.6667, 0.5384], ["C", 0.0, 0.1667, 0.5384], ["Si", 0.1667, 0.5, 0.4963], ["Si", 0.3333, 0.8333, 0.4963], ["Si", 0.1667, 1.0, 0.4963], ["Si", 0.3333, 0.3333, 0.4963], ["Si", 0.5, 0.6667, 0.4963], ["Si", 0.5, 0.1667, 0.4963], ["Si", 0.6667, 0.5, 0.4963], ["Si", 0.8333, 0.8333, 0.4963], ["Si", 0.6667, 1.0, 0.4963], ["Si", 0.8333, 0.3333, 0.4963], ["Si", 0.0, 0.6667, 0.4963], ["Si", 0.0, 0.1667, 0.4963], ["C", 0.1667, 0.6667, 0.4823], ["C", 0.3333, 0.0, 0.4823], ["C", 0.1667, 0.1667, 0.4823], ["C", 0.3333, 0.5, 0.4823], ["C", 0.5, 0.8333, 0.4823], ["C", 0.5, 0.3333, 0.4823], ["C", 0.6667, 0.6667, 0.4823], ["C", 0.8333, 0.0, 0.4823], ["C", 0.6667, 0.1667, 0.4823], ["C", 0.8333, 0.5, 0.4823], ["C", 0.0, 0.8333, 0.4823], ["C", 0.0, 0.3333, 0.4823], ["Si", 0.1667, 0.6667, 0.4405], ["Si", 0.3333, 0.0, 0.4405], ["Si", 0.1667, 0.1667, 0.4405], ["Si", 0.3333, 0.5, 0.4405], ["Si", 0.5, 0.8333, 0.4405], ["Si", 0.5, 0.3333, 0.4405], ["Si", 0.6667, 0.6667, 0.4405], ["Si", 0.8333, 0.0, 0.4405], ["Si", 0.6667, 0.1667, 0.4405], ["Si", 0.8333, 0.5, 0.4405], ["Si", 0.0, 0.8333, 0.4405], ["Si", 0.0, 0.3333, 0.4405], ["C", 1.0, 0.5, 0.4266], ["C", 0.1667, 0.8333, 0.4266], ["C", 0.0, 0.0, 0.4266], ["C", 0.1667, 0.3333, 0.4266], ["C", 0.3333, 0.6667, 0.4266], ["C", 0.3333, 0.1667, 0.4266], ["C", 0.5, 0.5, 0.4266], ["C", 0.6667, 0.8333, 0.4266], ["C", 0.5, 1.0, 0.4266], ["C", 0.6667, 0.3333, 0.4266], ["C", 0.8333, 0.6667, 0.4266], ["C", 0.8333, 0.1667, 0.4266], ["Si", 1.0, 0.5, 0.3846], ["Si", 0.1667, 0.8333, 0.3846], ["Si", 0.0, 0.0, 0.3846], ["Si", 0.1667, 0.3333, 0.3846], ["Si", 0.3333, 0.6667, 0.3846], ["Si", 0.3333, 0.1667, 0.3846], ["Si", 0.5, 0.5, 0.3846], ["Si", 0.6667, 0.8333, 0.3846], ["Si", 0.5, 1.0, 0.3846], ["Si", 0.6667, 0.3333, 0.3846], ["Si", 0.8333, 0.6667, 0.3846], ["Si", 0.8333, 0.1667, 0.3846], ["C", 0.1667, 0.6667, 0.3706], ["C", 0.3333, 0.0, 0.3706], ["C", 0.1667, 0.1667, 0.3706], ["C", 0.3333, 0.5, 0.3706], ["C", 0.5, 0.8333, 0.3706], ["C", 0.5, 0.3333, 0.3706], ["C", 0.6667, 0.6667, 0.3706], ["C", 0.8333, 0.0, 0.3706], ["C", 0.6667, 0.1667, 0.3706], ["C", 0.8333, 0.5, 0.3706], ["C", 0.0, 0.8333, 0.3706], ["C", 0.0, 0.3333, 0.3706], ["H", 0.1667, 0.6667, 0.3469], ["H", 0.3333, 0.0, 0.3469], ["H", 0.1667, 0.1667, 0.3469], ["H", 0.3333, 0.5, 0.3469], ["H", 0.5, 0.8333, 0.3469], ["H", 0.5, 0.3333, 0.3469], ["H", 0.6667, 0.6667, 0.3469], ["H", 0.8333, 0.0, 0.3469], ["H", 0.6667, 0.1667, 0.3469], ["H", 0.8333, 0.5, 0.3469], ["H", 0.0, 0.8333, 0.3469], ["H", 0.0, 0.3333, 0.3469], ["Si", 0.0004, 0.4985, 0.9983], ["Si", 0.1641, 0.8298, 0.9998], ["Si", 0.0006, 0.997, 0.9987], ["Si", 0.1664, 0.3325, 0.0054], ["Si", 0.3304, 0.6689, 0.9989], ["Si", 0.3362, 0.1669, 0.0003], ["Si", 0.5053, 0.5027, 0.9995], ["Si", 0.6675, 0.83, 0.9987], ["Si", 0.5002, 0.9996, 0.0011], ["Si", 0.6649, 0.3334, 0.0014], ["Si", 0.8364, 0.6728, 0.999], ["Si", 0.8233, 0.1635, 0.998], ["C", 0.1635, 0.6635, 0.0139], ["C", 0.3316, 0.998, 0.0137], ["C", 0.167, 0.1659, 0.0132], ["C", 0.3341, 0.5011, 0.0125], ["C", 0.4999, 0.8317, 0.0132], ["C", 0.4991, 0.3344, 0.0143], ["C", 0.6682, 0.6665, 0.0146], ["C", 0.834, 0.0014, 0.0118], ["C", 0.6653, 0.1665, 0.0155], ["C", 0.8353, 0.5016, 0.0123], ["C", 0.0017, 0.8348, 0.0145], ["C", 0.9968, 0.3299, 0.0125], ["Si", 0.1655, 0.6662, 0.0556], ["Si", 0.333, 0.9994, 0.0557], ["Si", 0.1664, 0.1659, 0.0562], ["Si", 0.334, 0.5006, 0.0559], ["Si", 0.5, 0.8329, 0.0553], ["Si", 0.5002, 0.3337, 0.0559], ["Si", 0.6674, 0.6666, 0.0557], ["Si", 0.833, 0.9999, 0.0548], ["Si", 0.6665, 0.1661, 0.0563], ["Si", 0.8343, 0.5012, 0.0551], ["Si", 0.9997, 0.8332, 0.0558], ["Si", 0.9987, 0.3324, 0.0559], ["C", 0.1667, 0.5, 0.0697], ["C", 0.3333, 0.8333, 0.0697], ["C", 0.1667, 1.0, 0.0697], ["C", 0.3333, 0.3333, 0.0697], ["C", 0.5, 0.6667, 0.0697], ["C", 0.5, 0.1667, 0.0697], ["C", 0.6667, 0.5, 0.0697], ["C", 0.8333, 0.8333, 0.0697], ["C", 0.6667, 1.0, 0.0697], ["C", 0.8333, 0.3333, 0.0697], ["C", 0.0, 0.6667, 0.0697], ["C", 0.0, 0.1667, 0.0697], ["Si", 0.1667, 0.5, 0.1117], ["Si", 0.3333, 0.8333, 0.1117], ["Si", 0.1667, 1.0, 0.1117], ["Si", 0.3333, 0.3333, 0.1117], ["Si", 0.5, 0.6667, 0.1117], ["Si", 0.5, 0.1667, 0.1117], ["Si", 0.6667, 0.5, 0.1117], ["Si", 0.8333, 0.8333, 0.1117], ["Si", 0.6667, 1.0, 0.1117], ["Si", 0.8333, 0.3333, 0.1117], ["Si", 0.0, 0.6667, 0.1117], ["Si", 0.0, 0.1667, 0.1117], ["C", 0.1667, 0.6667, 0.1257], ["C", 0.3333, 0.0, 0.1257], ["C", 0.1667, 0.1667, 0.1257], ["C", 0.3333, 0.5, 0.1257], ["C", 0.5, 0.8333, 0.1257], ["C", 0.5, 0.3333, 0.1257], ["C", 0.6667, 0.6667, 0.1257], ["C", 0.8333, 0.0, 0.1257], ["C", 0.6667, 0.1667, 0.1257], ["C", 0.8333, 0.5, 0.1257], ["C", 0.0, 0.8333, 0.1257], ["C", 0.0, 0.3333, 0.1257], ["Si", 0.1667, 0.6667, 0.1676], ["Si", 0.3333, 0.0, 0.1676], ["Si", 0.1667, 0.1667, 0.1676], ["Si", 0.3333, 0.5, 0.1676], ["Si", 0.5, 0.8333, 0.1676], ["Si", 0.5, 0.3333, 0.1676], ["Si", 0.6667, 0.6667, 0.1676], ["Si", 0.8333, 0.0, 0.1676], ["Si", 0.6667, 0.1667, 0.1676], ["Si", 0.8333, 0.5, 0.1676], ["Si", 0.0, 0.8333, 0.1676], ["Si", 0.0, 0.3333, 0.1676], ["C", 1.0, 0.5, 0.1815], ["C", 0.1667, 0.8333, 0.1815], ["C", 0.0, 0.0, 0.1815], ["C", 0.1667, 0.3333, 0.1815], ["C", 0.3333, 0.6667, 0.1815], ["C", 0.3333, 0.1667, 0.1815], ["C", 0.5, 0.5, 0.1815], ["C", 0.6667, 0.8333, 0.1815], ["C", 0.5, 1.0, 0.1815], ["C", 0.6667, 0.3333, 0.1815], ["C", 0.8333, 0.6667, 0.1815], ["C", 0.8333, 0.1667, 0.1815], ["Si", 1.0, 0.5, 0.2235], ["Si", 0.1667, 0.8333, 0.2235], ["Si", 0.0, 0.0, 0.2235], ["Si", 0.1667, 0.3333, 0.2235], ["Si", 0.3333, 0.6667, 0.2235], ["Si", 0.3333, 0.1667, 0.2235], ["Si", 0.5, 0.5, 0.2235], ["Si", 0.6667, 0.8333, 0.2235], ["Si", 0.5, 1.0, 0.2235], ["Si", 0.6667, 0.3333, 0.2235], ["Si", 0.8333, 0.6667, 0.2235], ["Si", 0.8333, 0.1667, 0.2235], ["C", 0.1667, 0.6667, 0.2375], ["C", 0.3333, 0.0, 0.2375], ["C", 0.1667, 0.1667, 0.2375], ["C", 0.3333, 0.5, 0.2375], ["C", 0.5, 0.8333, 0.2375], ["C", 0.5, 0.3333, 0.2375], ["C", 0.6667, 0.6667, 0.2375], ["C", 0.8333, 0.0, 0.2375], ["C", 0.6667, 0.1667, 0.2375], ["C", 0.8333, 0.5, 0.2375], ["C", 0.0, 0.8333, 0.2375], ["C", 0.0, 0.3333, 0.2375], ["H", 0.1667, 0.6667, 0.2612], ["H", 0.3333, 0.0, 0.2612], ["H", 0.1667, 0.1667, 0.2612], ["H", 0.3333, 0.5, 0.2612], ["H", 0.5, 0.8333, 0.2612], ["H", 0.5, 0.3333, 0.2612], ["H", 0.6667, 0.6667, 0.2612], ["H", 0.8333, 0.0, 0.2612], ["H", 0.6667, 0.1667, 0.2612], ["H", 0.8333, 0.5, 0.2612], ["H", 0.0, 0.8333, 0.2612], ["H", 0.0, 0.3333, 0.2612], ["Ti", 0.6908, 0.1838, 0.7731], ["O", 0.1668, 0.8546, 0.8507], ["O", 0.337, 0.1685, 0.9641], ["O", 0.6561, 0.8541, 0.6417], ["Si", 0.551, 0.9961, 0.8485], ["Ti", 0.6599, 0.3622, 0.7156], ["N", 0.2464, 0.5405, 0.9078], ["O", 0.0182, 0.6746, 0.916], ["Ti", 0.14, 0.9745, 0.8178], ["O", 0.3451, 0.1381, 0.6438], ["O", 0.062, 0.0887, 0.7953], ["O", 0.3693, 0.7182, 0.7084], ["O", 0.6137, 0.7125, 0.6876], ["O", 0.1012, 0.4434, 0.7293], ["Si", 0.1318, 0.2281, 0.8486], ["O", 0.7838, 0.5306, 0.8083], ["O", 0.3437, 0.4188, 0.7035], ["O", 0.4729, 0.2649, 0.7053], ["O", 0.0106, 0.0336, 0.6453], ["Si", 0.6318, 0.1714, 0.9491], ["O", 0.0068, 0.4789, 0.9612], ["O", 0.0246, 0.993, 0.9628], ["N", 0.7226, 0.5537, 0.7025], ["N", 0.2648, 0.3488, 0.8266], ["Ti", 0.8739, 0.2521, 0.8684], ["O", 0.618, 0.2296, 0.8054], ["O", 0.9669, 0.6834, 0.7393], ["Si", 0.0412, 0.4336, 0.7642], ["O", 0.1888, 0.8554, 0.6446], ["Si", 0.7806, 0.479, 0.8428], ["Ti", 0.2963, 0.9185, 0.8775], ["O", 0.1007, 0.2818, 0.8811], ["O", 0.1955, 0.1474, 0.6901], ["O", 0.798, 0.9015, 0.8133], ["O", 0.3353, 0.4929, 0.7612], ["O", 0.5483, 0.9574, 0.8139], ["Si", 0.8161, 0.6798, 0.7315], ["O", 0.2247, 0.0029, 0.9119], ["O", 0.3124, 0.8109, 0.9112], ["O", 0.3205, 0.3146, 0.9132], ["O", 0.4753, 0.9824, 0.6432], ["O", 0.6508, 0.3174, 0.9656], ["Ti", 0.4219, 0.6735, 0.8865], ["Si", 0.8177, 0.3245, 0.658], ["Si", 0.0983, 0.7387, 0.7637], ["O", 0.5924, 0.831, 0.7528], ["O", 0.5417, 0.1725, 0.9198], ["Si", 0.8708, 0.6545, 0.8992], ["O", 0.3125, 0.6672, 0.9635], ["O", 0.8095, 0.6762, 0.6469], ["O", 0.0902, 0.5909, 0.7769], ["O", 0.966, 0.468, 0.6453], ["O", 0.2738, 0.2233, 0.7472], ["O", 0.8452, 0.8375, 0.7223], ["Si", 0.3201, 0.2588, 0.7128], ["O", 0.716, 0.5564, 0.9151], ["Ti", 0.6102, 0.8357, 0.7964], ["Ti", 0.9163, 0.2631, 0.7151], ["Ti", 0.4157, 0.9108, 0.7238], ["O", 0.896, 0.3333, 0.9086], ["Ti", 0.4852, 0.2464, 0.8252], ["O", 0.8028, 0.114, 0.7881], ["O", 0.8263, 0.0868, 0.7312], ["O", 0.8192, 0.1845, 0.643], ["O", 0.5902, 0.9456, 0.697], ["O", 0.5159, 0.0194, 0.9653], ["O", 0.078, 0.8267, 0.7902], ["O", 0.0892, 0.3009, 0.9407], ["O", 0.3553, 0.6804, 0.645], ["Ti", 0.1948, 0.6611, 0.9318], ["Si", 0.4311, 0.5061, 0.8261], ["O", 0.003, 0.2231, 0.6858], ["Ti", 0.6557, 0.6602, 0.9393], ["Si", 0.1983, 0.3635, 0.911], ["Ti", 0.249, 0.3088, 0.7818], ["O", 0.6749, 0.8173, 0.9635], ["O", 0.3484, 0.9748, 0.6931], ["Si", 0.6711, 0.6111, 0.6704], ["O", 0.8465, 0.6994, 0.9634], ["N", 0.8019, 0.1868, 0.9597], ["Si", 0.9068, 0.0709, 0.8065], ["O", 0.8614, 0.6211, 0.8643], ["O", 0.5636, 0.7116, 0.9117], ["O", 0.9048, 0.821, 0.9083], ["N", 0.7088, 0.094, 0.866], ["O", 0.5195, 0.5144, 0.9635], ["N", 0.7902, 0.31, 0.695], ["N", 0.4899, 0.6653, 0.8093], ["Ti", 0.04, 0.8663, 0.9373], ["O", 0.1524, 0.8129, 0.9636], ["O", 0.6795, 0.3316, 0.6436], ["Ti", 0.3081, 0.5378, 0.7251], ["Ti", 0.3699, 0.1794, 0.9251], ["O", 0.5351, 0.5115, 0.6472], ["Si", 0.66, 0.4907, 0.7827], ["Ti", 0.7091, 0.8972, 0.722], ["O", 0.5528, 0.0737, 0.7466], ["Ti", 0.5128, 0.7963, 0.6693], ["O", 0.9656, 0.1817, 0.8361], ["O", 0.6117, 0.377, 0.8531], ["O", 0.7135, 0.6321, 0.7615], ["O", 0.8701, 0.3368, 0.755], ["O", 0.2566, 0.831, 0.7479], ["O", 0.1363, 0.0809, 0.8524], ["Si", 0.0999, 0.1774, 0.6661], ["O", 0.1848, 0.3161, 0.6439], ["O", 0.3135, 0.1016, 0.8061], ["N", 0.4958, 0.4153, 0.8013], ["O", 0.4481, 0.5548, 0.8618], ["Si", 0.3366, 0.9918, 0.6581], ["O", 0.0857, 0.3329, 0.7821], ["O", 0.6552, 0.3728, 0.7572], ["Si", 0.9455, 0.3224, 0.9412], ["O", 0.4355, 0.8403, 0.865], ["O", 0.4465, 0.0726, 0.8556], ["O", 0.8689, 0.3926, 0.846]]}, "definitions": "The barrier for holes is the channel's valence edge less the insulator's, and that for electrons is the insulator's conduction edge less the channel's. By our own rule, the glass's valence edge passes over one filled level for every 20 anions, which in oxides usually puts it 0.2 to 0.7 eV under the highest, and with nitrogen can put it further. Its conduction edge passes over up to as many empty levels that are spread over fewer than ten atoms.", "run_times": ["r²SCAN and HSE06 on the channel's crystal (8 atoms): 8 s on 16 vCPUs (Intel Xeon).", "melt, quench and vibrations of the glass with PET-MAD, 6 runs (110 atoms): 1,489 to 2,947 s each on 4 vCPUs (AMD EPYC).", "r²SCAN relaxation of the glass in the DFT code, 6 runs (110 atoms): 223 to 643 s each on 16 vCPUs (Intel Xeon).", "levels of the glass in the DFT code, once with HSE06 and twice with dielectric-dependent PBE0, 6 runs (110 atoms): 568 to 1,059 s each on 16 vCPUs (Intel Xeon).", "melt and quench of the insulator on the channel with PET-MAD, 10 runs (284 atoms): 925 to 2,142 s each on 16 vCPUs (AMD EPYC, Intel Xeon).", "r²SCAN relaxation of the stack in the DFT code, 10 runs (380 atoms): 222 to 560 s each on 16 vCPUs (Intel Xeon)."]}